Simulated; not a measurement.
{"formula": "Ba2PtAs2", "space_group": "C2/m", "property": "Bader charges", "method": {"name": "r²SCAN+rVV10, with Bader's analysis of the density", "program": "our DFT code", "known_error": "In our tests on over 100 crystals, our DFT code's and VASP's mean charges of an element differed by 0.01 e in the median, and by about 0.3 e at most, in perchlorates, where our DFT code's match a calculation with all the electrons."}, "notes": ["Sites are numbered by element in the order of the structure's list, and are given only where an element's atoms differ by 0.05 e or more.", "A Bader charge is not an oxidation state: in a salt it's usually smaller, and in an alloy it also counts how the atoms share the space.", "Our own script averages the atoms' charges, and gives any maximum of the density on a bond between two like atoms of a non-metal or metalloid to those atoms.", "Electrons between the atoms, as in an electride, count as an atom's unless the density has a maximum there.", "The values leave out spin–orbit coupling."], "structure": {"cell": {"a": 12.084, "b": 4.284, "c": 11.629, "beta": 108.63}, "sites": [["Ba", "4i", 0.0825, 0, 0.399], ["Ba", "4i", 0.3049, 0, 0.8619], ["Pt", "4i", 0.4285, 0, 0.183], ["As", "4i", 0.0444, 0, 0.9126], ["As", "4i", 0.3454, 0, 0.3521]], "relaxed_in": "r²SCAN+rVV10", "starting_structure": "a calculated one from the Alexandria database"}, "values": {"mean_charges_e": {"Ba": 1.3, "Pt": -0.86, "As": -0.87}, "charges_of_unlike_sites_e": {"As1": -0.5, "As2": -1.24}, "mean_basin_volumes_Å3": {"Ba": 27.4, "Pt": 27.0, "As": 30.4}}, "ground_state": {"method": "r²SCAN+rVV10", "program": "our DFT code", "energy_above_hull_meV_per_atom": 39, "magnetic_order": "none"}, "run_times": {"this_property": ["Our DFT code, r²SCAN+rVV10 single point with Bader charges (10 atoms, 384 k-points): 24 s on 16 vCPUs (AMD EPYC)."]}}